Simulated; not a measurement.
{"formula": "NbO2", "space_group": "I4_1/a", "property": "point defect", "of": {"defect": "interstitial H"}, "method": {"name": "HSE06 supercell at one k-point, with the atoms relaxed from where r²SCAN left them after a search in PBEsol, and corrected for its size, with r²SCAN's changes of energy in a larger supercell of 192 atoms", "program": "VASP 6.6.1, with our DFT code for the band gap and the permittivities, and pydefect 0.10.1 for the correction", "known_error": "Hydrogen's levels were 0.09 eV from measured ones on average in eight semiconductors; those tests had no larger supercell and no relaxation in the hybrid."}, "notes": ["Charges from +1 to −1 were calculated, in a supercell of 96 atoms whose images lie 10.2 Å apart. There, at one mean-value k-point, away from Γ, VASP relaxed 41 defect structures with PBEsol, and then, with r²SCAN, the best at each charge that the defect held. A relaxation stops, often at its first step in the second functional, once it is predicted to gain under 4 meV more in the first or 8 meV in the second, and that gain is counted. One that runs out of steps may have up to 50 meV left. The size correction (after Kumagai and Oba) uses a static permittivity of 22 to 35 by axis.", "Only its likeliest places were calculated, so a lower one may have been missed. Only the nearest neighbours are listed, so longer bonds may be left out."], "caution": "Some of these results are doubtful; see the notes after them.", "structure": {"origin_choice": 2, "cell": {"a": 13.728, "c": 5.99}, "sites": [["Nb", "16f", 0.114, 0.1245, 0.4736], ["Nb", "16f", 0.1251, 0.3845, 0.2205], ["O", "16f", 0.0127, 0.3743, 0.9899], ["O", "16f", 0.0258, 0.3757, 0.5031], ["O", "16f", 0.125, 0.0129, 0.2573], ["O", "16f", 0.125, 0.0239, 0.7486]], "relaxed_in": "r²SCAN", "starting_structure": "a measured one from the Crystallography Open Database"}, "values": {"host_band_gap_eV": 1.49, "stable_charges": [1, 0], "further_charges_may_be_stable": true, "transition_levels": [{"charges": "+1/0", "above_valence_band_eV": null, "below_conduction_band_eV": null}]}, "ground_state": {"method": "r²SCAN", "program": "our DFT code", "energy_above_hull_meV_per_atom": 0, "magnetic_order": "none"}, "notes_on_the_results": {"notes": ["The perfect crystal gains by a distortion that a defect or a carrier set off in another calculation, so it is probably unstable at 0 K, and these numbers are for the undistorted form.", "VASP then relaxed the perfect cell and three of the defect's structures in HSE06, on the same lattice. The perfect cell's atoms moved by up to 0.02 Å, which gained 0.09 eV, and the defect's structures were given the same moves beforehand. The valence-band top is the perfect cell's highest level, moved by r²SCAN's step from its k-point to the true top. The gap of 1.49 eV is HSE06's by our DFT code on r²SCAN's structure, less the 0.01 eV by which relaxing narrowed it at the cell's k-point.", "With r²SCAN, VASP also relaxed the states that are stable or nearly so in a larger supercell, of 192 atoms whose images lie 13.2 Å apart, and corrected them likewise. That changed their energies by +0.02 eV at +1, +0.10 eV at 0 and −0.38 eV at −1. HSE06 wasn't run in that cell, and its energies at those charges are given the same changes.", "As the Fermi level rises through the gap, the defect's charge goes from +1 to 0. (+1/0) isn't settled: at a charge of 0, no state was found that holds its electron, but with a calculated band mass of 8.5 free-electron masses that would be bound too tightly for a hydrogen-like model. It isn't known whether the defect can turn negative.", "Counting from the valence-band top, the study from r²SCAN's energies, in HSE06's gap of 1.50 eV on r²SCAN's structure, has (+1/−1) unsettled at 1.23 eV.", "At a charge of +1, it has 1 O at 0.98 Å.", "At a charge of −1 it can rearrange, but the best such structure that was found misses being stable by 0.27 eV where it comes nearest: it has 2 Nb at 1.90 to 1.95 Å and 3 O at 2.11 to 2.21 Å.", "The defect's own relaxation in HSE06 gained 0.09 eV at +1, 0.36 eV at 0 and 0.31 eV at −1.", "From H₂ gas at 1000 K and 1 bar, whatever else that would form, H⁺ costs 0.46 eV with the Fermi level at the valence-band top.", "These further numbers aren't settled. By HSE06's own states, at +1, 0 and −1, (+1/0) lies 1.14 eV inside the conduction band.", "Another form of this crystal is 3 meV per atom lower, so this one may be unstable to a distortion that this supercell can't hold.", "The remaining notes are on the crystal's structure and ground state.", "At its size, the gap in r²SCAN is typically 20 to 40% too narrow, by our tests, and can be under half the real one."]}, "run_times": {"this_property": ["Our DFT code, r²SCAN single point (48 atoms, 24 k-points): 17 s on 4 vCPUs (AMD EPYC).", "Our DFT code, HSE06 single point with band energies, 2 runs (48 atoms, 24 k-points): 2.1 min (bands at 1 k-point) and 3.0 min (bands at 2 k-points) on 32 vCPUs (AMD EPYC).", "Our DFT code, r²SCAN single point with band energies (48 atoms, 45 k-points, bands at 4 k-points): 8 s on 16 vCPUs (AMD EPYC).", "Our DFT code, r²SCAN DFPT Γ-point phonons, permittivity and Born charges with their ground state (48 atoms, 81 k-points, 81-point k-mesh for the density and further k-points of its own for the field's response): 5.2 min on 16 vCPUs (AMD EPYC 9R45).", "pydefect, finite-size charge corrections, 46 runs: 2 to 5 s each on 4 vCPUs, summing to 1.9 min.", "Its runs, timed or not, include those on the perfect crystal, and the semilocal search for the defect's structures."]}}